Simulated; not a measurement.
{"material": "amorphous Tm₂O₃ on monolayer MoSe₂", "family": "amorphous insulators on monolayer channels", "design": {"channel": "MoSe2", "host": "Tm", "guest": null, "share": 0.4, "nitrogen": 0}, "what": "one periodic stack of partly crystallised Tm₂O₃ and monolayer MoSe₂, with two interfaces", "formula": "Mo12Tm46H8O73Se24", "method": "A stack is periodic, with one perfect trigonal prismatic sheet of 12 formula units between the two faces of a film of the insulator. The film was melted and quenched alone by the learned potential PET-MAD, with every mass set to 25 u, and four hydrogens on each face, which extra anions balance (two H₂O in an oxide). Restraints kept it within 21 Å, the anions apart, and each hydrogen on an anion near its face. That potential, with D3's dispersion, laid the sheet on the film and set the stack's height. Then r²SCAN+rVV10 relaxed its atoms for up to about eight steps at Γ, and r²SCAN at one other k-point lined up the sheet and the film's middle by the potentials at their atoms. The insulator's edges are medians over 6 cells of the glass alone, which PET-MAD quenched and r²SCAN relaxed. They are from PBE0 with 1/ε∞ of exact exchange, in one snapshot of PET-MAD's zero-point and 300 K vibrations. The sheet is cut from the 2H crystal, as r²SCAN+rVV10 relaxes that. Its edges are the free sheet's in HSE06, each moved as spin–orbit coupling moves r²SCAN's. The code is our DFT code, but for the crystal, the spin–orbit shifts and the glass's ε∞, which are VASP's.", "check_against_measurements": {"summary": "This method failed its check, against 20 barriers for holes by photoemission on MoS₂ and WS₂ of one or more layers. A change of insulator was 1.31 eV off (root mean square), where 0.5 was allowed and predicting no change gives 1.28. The values were 1.0 eV off, and the worst, one each of TiO₂ and ZnO, 2.5 eV. Three changes of channel on silica were 0.95 eV off, against 0.57. Six conduction edges by internal photoemission were from 0.4 eV too low to 1.4 eV too high. These figures are from before hydrogen was tethered to the anions in the melt. The channel's gap, which the barrier for electrons subtracts, is unchecked, as are the density, the permittivity and the bonds.", "properties": {}}, "known_limit": "Where our DFT code holds a lanthanide's 4f shell in the core, it uses pslibrary's PAW files with an added f projector. That projector was set by agreement with VASP, so a repeat in VASP isn't wholly independent.", "caveats": ["The barriers rest on the dipoles of the film's faces, which the potential and the assumed amount of hydrogen set, and the standard errors leave that out. The potential feels no long-range field, and nothing keeps a film unpolarised. So a stack's barriers are for the film's middle, between faces whose own can differ by 2 eV. An insulator that is grown on a sheet may meet it quite differently, and its screening of the sheet's gap isn't included.", "A stack has a gap if r²SCAN gives it over 0.3 eV at its one k-point. The others are averaged in, and the mean is unsound if they are the majority.", "The learned potential treated Tm as Lu. DFT has Tm with its 4f shell in the core, so the edges leave out any 4f levels.", "By our own rule, a cell is partly crystallised if its cations' strongest Bragg peak is over half a perfect crystal's. Glassy ones have 0.15 to 0.4 of it, and some lie between.", "The hybrid's gaps of these glasses can miss those of real films by about 2 eV either way. Silica's is 9.9 eV against a measured 8.9 (Afanas'ev and Stesmans, 2000).", "The quick quench leaves defects in some films, such as molecules of water, or silicon with under four anions."], "this_stack": {"electron_barrier_ev": 2.849, "hole_barrier_ev": 1.008, "r2scan_gap_at_one_k_point_ev": 1.495}, "mean_of_all_stacks": {"electron_barrier_ev": 2.892, "hole_barrier_ev": 0.966, "percent_with_a_gap": 100.0}, "partly_crystallised": true, "strongest_bragg_peak_of_the_cations": 0.508, "closest_pair_across_without_hydrogen": {"atoms": "Se–O", "angstrom": 2.84}, "hydrogens_on_no_anion": 0, "oxygens_with_two_or_more_hydrogens": 0, "quench_ps": 14.4, "structure_from_learned_potential": {"lattice_angstrom": [[11.46, 0.0, 0.0], [-5.73, 9.924, 0.0], [0.0, 0.0, 22.213]], "sites_fractional": [["Mo", 0.1276, 0.6523, 0.0695], ["Se", 0.7927, 0.3182, 0.9939], ["Se", 0.7891, 0.3161, 0.1423], ["Mo", 0.2919, 0.9853, 0.0684], ["Se", 0.9605, 0.6506, 0.9949], ["Se", 0.9581, 0.6537, 0.1409], ["Mo", 0.1222, 0.149, 0.0694], ["Se", 0.7909, 0.8164, 0.9921], ["Se", 0.7899, 0.8168, 0.1408], ["Mo", 0.2918, 0.4849, 0.0696], ["Se", 0.9578, 0.1515, 0.9944], ["Se", 0.9541, 0.1476, 0.143], ["Mo", 0.4598, 0.8174, 0.0673], ["Se", 0.1264, 0.4843, 0.9964], ["Se", 0.1243, 0.485, 0.1436], ["Mo", 0.457, 0.3159, 0.0696], ["Se", 0.1261, 0.9864, 0.9935], ["Se", 0.1243, 0.9829, 0.1427], ["Mo", 0.6243, 0.6505, 0.0674], ["Se", 0.2892, 0.3164, 0.9953], ["Se", 0.2896, 0.3165, 0.1441], ["Mo", 0.7903, 0.9829, 0.0672], ["Se", 0.4562, 0.649, 0.9928], ["Se", 0.4596, 0.6511, 0.1421], ["Mo", 0.6244, 0.1498, 0.0677], ["Se", 0.2919, 0.8179, 0.9941], ["Se", 0.2956, 0.82, 0.1425], ["Mo", 0.7905, 0.4834, 0.0686], ["Se", 0.4587, 0.152, 0.9938], ["Se", 0.4591, 0.1503, 0.1434], ["Mo", 0.9583, 0.8198, 0.0672], ["Se", 0.6218, 0.4806, 0.9952], ["Se", 0.6252, 0.4847, 0.1433], ["Mo", 0.958, 0.3168, 0.0695], ["Se", 0.6249, 0.9844, 0.9918], ["Se", 0.6249, 0.9836, 0.1417], ["O", 0.259, 0.8095, 0.69], ["Tm", 0.2353, 0.2566, 0.8535], ["Tm", 0.7266, 0.257, 0.4435], ["O", 0.7272, 0.9596, 0.3411], ["O", 0.3904, 0.0399, 0.7779], ["O", 0.8211, 0.8276, 0.4087], ["O", 0.4425, 0.7886, 0.7851], ["O", 0.9852, 0.2088, 0.7378], ["O", 0.4691, 0.9234, 0.5788], ["O", 0.0884, 0.4871, 0.7534], ["Tm", 0.2111, 0.8209, 0.3692], ["O", 0.1838, 0.1114, 0.7772], ["Tm", 0.6761, 0.8798, 0.5932], ["O", 0.3934, 0.8068, 0.3866], ["O", 0.1152, 0.4276, 0.5032], ["Tm", 0.4853, 0.4753, 0.7798], ["Tm", 0.5384, 0.968, 0.3297], ["O", 0.5845, 0.1991, 0.5169], ["O", 0.979, 0.693, 0.6123], ["Tm", 0.9294, 0.314, 0.5605], ["Tm", 0.2741, 0.5267, 0.57], ["Tm", 0.4565, 0.8791, 0.4805], ["O", 0.6429, 0.8595, 0.4987], ["O", 0.1283, 0.5997, 0.3942], ["Tm", 0.046, 0.4928, 0.308], ["Tm", 0.8262, 0.6496, 0.417], ["O", 0.0243, 0.0692, 0.4981], ["Tm", 0.3486, 0.1503, 0.3595], ["O", 0.8486, 0.8458, 0.7483], ["Tm", 0.8432, 0.6599, 0.7938], ["Tm", 0.8835, 0.7765, 0.6624], ["Tm", 0.6451, 0.7965, 0.7712], ["O", 0.5292, 0.6257, 0.3977], ["Tm", 0.4892, 0.3182, 0.522], ["O", 0.6727, 0.1447, 0.2759], ["O", 0.5161, 0.7833, 0.2753], ["Tm", 0.9954, 0.9555, 0.3467], ["Tm", 0.8066, 0.0947, 0.6885], ["O", 0.244, 0.8484, 0.4822], ["Tm", 0.4148, 0.7471, 0.6822], ["O", 0.1307, 0.7174, 0.2763], ["O", 0.4181, 0.3351, 0.3062], ["Tm", 0.6432, 0.3459, 0.8431], ["Tm", 0.5216, 0.4355, 0.3849], ["O", 0.796, 0.5424, 0.8801], ["Tm", 0.058, 0.0987, 0.5901], ["O", 0.7308, 0.5856, 0.6992], ["Tm", 0.5819, 0.1297, 0.6052], ["Tm", 0.0905, 0.6114, 0.4903], ["O", 0.1683, 0.9888, 0.3998], ["O", 0.6482, 0.508, 0.4753], ["O", 0.3754, 0.2695, 0.4419], ["O", 0.6221, 0.3927, 0.6069], ["O", 0.1658, 0.1143, 0.2907], ["O", 0.4204, 0.4525, 0.5533], ["O", 0.4457, 0.3344, 0.8565], ["Tm", 0.9214, 0.3094, 0.813], ["Tm", 0.5431, 0.5338, 0.6397], ["O", 0.3616, 0.3588, 0.6927], ["O", 0.7206, 0.6922, 0.583], ["Tm", 0.0852, 0.2568, 0.4479], ["Tm", 0.8607, 0.1663, 0.3068], ["O", 0.8816, 0.9658, 0.6336], ["Tm", 0.3214, 0.596, 0.3957], ["O", 0.7577, 0.0147, 0.7872], ["Tm", 0.5718, 0.0346, 0.7829], ["O", 0.8766, 0.2005, 0.4736], ["O", 0.3919, 0.097, 0.6366], ["Tm", 0.7321, 0.3939, 0.6966], ["Tm", 0.2347, 0.3428, 0.2908], ["Tm", 0.5567, 0.6418, 0.5029], ["O", 0.0047, 0.8667, 0.8406], ["O", 0.0945, 0.2958, 0.6116], ["O", 0.0122, 0.736, 0.7305], ["O", 0.857, 0.328, 0.3558], ["O", 0.3659, 0.9933, 0.3222], ["O", 0.6231, 0.9041, 0.6847], ["O", 0.6165, 0.0414, 0.4226], ["O", 0.1894, 0.7563, 0.8461], ["O", 0.1833, 0.6599, 0.5776], ["O", 0.1452, 0.9773, 0.5796], ["O", 0.8753, 0.4406, 0.5021], ["Tm", 0.0952, 0.9186, 0.4886], ["Tm", 0.1776, 0.3699, 0.708], ["O", 0.371, 0.6549, 0.4881], ["O", 0.0414, 0.3176, 0.2703], ["O", 0.8804, 0.4855, 0.2612], ["O", 0.0508, 0.4734, 0.8731], ["Tm", 0.9634, 0.0368, 0.7961], ["O", 0.5907, 0.2848, 0.38], ["Tm", 0.0747, 0.6081, 0.6706], ["O", 0.959, 0.7065, 0.4897], ["Tm", 0.2355, 0.5991, 0.8168], ["O", 0.8609, 0.836, 0.2763], ["O", 0.2464, 0.5532, 0.6638], ["O", 0.6501, 0.6404, 0.8212], ["Tm", 0.2643, 0.8842, 0.6003], ["O", 0.2781, 0.5567, 0.2928], ["O", 0.6966, 0.1971, 0.8418], ["O", 0.6688, 0.1711, 0.7031], ["Tm", 0.6739, 0.7582, 0.325], ["O", 0.509, 0.6307, 0.7163], ["O", 0.9738, 0.1224, 0.3754], ["O", 0.2294, 0.3808, 0.3819], ["O", 0.2828, 0.4352, 0.8056], ["Tm", 0.7872, 0.9995, 0.4365], ["O", 0.7691, 0.116, 0.5943], ["Tm", 0.3751, 0.1808, 0.7185], ["O", 0.9918, 0.7495, 0.3567], ["O", 0.8911, 0.4237, 0.6317], ["O", 0.8262, 0.445, 0.7822], ["Tm", 0.9084, 0.6787, 0.2718], ["O", 0.4894, 0.6867, 0.5995], ["O", 0.0272, 0.1996, 0.8577], ["O", 0.7164, 0.568, 0.3309], ["Tm", 0.7005, 0.3332, 0.2988], ["Tm", 0.1838, 0.8862, 0.778], ["Tm", 0.8131, 0.55, 0.5619], ["O", 0.5586, 0.336, 0.7535], ["H", 0.1847, 0.0871, 0.2525], ["H", 0.1914, 0.7458, 0.2425], ["H", 0.533, 0.8026, 0.2329], ["H", 0.3535, 0.6398, 0.2764], ["H", 0.0191, 0.8609, 0.8829], ["H", 0.2203, 0.7937, 0.8856], ["H", 0.0097, 0.528, 0.8806], ["H", 0.7582, 0.5832, 0.9055]]}, "structure_after_r2scan": {"lattice_angstrom": [[11.46, 0.0, 0.0], [-5.73, 9.924, 0.0], [0.0, 0.0, 22.213]], "sites_fractional": [["Mo", 0.0689, 0.6695, 0.0707], ["Se", 0.7339, 0.3351, 0.9951], ["Se", 0.7296, 0.3326, 0.1441], ["Mo", 0.2343, 0.0042, 0.0685], ["Se", 0.9028, 0.6704, 0.9958], ["Se", 0.9007, 0.6711, 0.1424], ["Mo", 0.0661, 0.1691, 0.0686], ["Se", 0.7348, 0.8362, 0.9925], ["Se", 0.7326, 0.8357, 0.1428], ["Mo", 0.2332, 0.5018, 0.0681], ["Se", 0.9006, 0.1712, 0.9936], ["Se", 0.8984, 0.1659, 0.1444], ["Mo", 0.402, 0.8359, 0.0669], ["Se", 0.0643, 0.5024, 0.9966], ["Se", 0.0694, 0.502, 0.145], ["Mo", 0.4027, 0.336, 0.0684], ["Se", 0.0673, 0.0041, 0.9934], ["Se", 0.0671, 0.0033, 0.1435], ["Mo", 0.5675, 0.6683, 0.0674], ["Se", 0.2345, 0.3348, 0.9933], ["Se", 0.2355, 0.3359, 0.1428], ["Mo", 0.7334, 0.0025, 0.0678], ["Se", 0.3998, 0.6674, 0.9921], ["Se", 0.4003, 0.6687, 0.1414], ["Mo", 0.5656, 0.1663, 0.0685], ["Se", 0.2326, 0.8357, 0.9941], ["Se", 0.2388, 0.8394, 0.1427], ["Mo", 0.7331, 0.5019, 0.0693], ["Se", 0.4005, 0.1688, 0.9931], ["Se", 0.401, 0.1691, 0.1439], ["Mo", 0.9012, 0.8382, 0.0688], ["Se", 0.5688, 0.5016, 0.9934], ["Se", 0.5671, 0.5034, 0.144], ["Mo", 0.8999, 0.3349, 0.071], ["Se", 0.5679, 0.0026, 0.9921], ["Se", 0.5662, 0.9999, 0.143], ["O", 0.272, 0.804, 0.6924], ["Tm", 0.2502, 0.2555, 0.8533], ["Tm", 0.7392, 0.2527, 0.4427], ["O", 0.7437, 0.9544, 0.3413], ["O", 0.4074, 0.0373, 0.7816], ["O", 0.8403, 0.8245, 0.4088], ["O", 0.4646, 0.7951, 0.782], ["O", 0.006, 0.2024, 0.7421], ["O", 0.4753, 0.9098, 0.5822], ["O", 0.0928, 0.4725, 0.7506], ["Tm", 0.2248, 0.8147, 0.3699], ["O", 0.2002, 0.1094, 0.7774], ["Tm", 0.7052, 0.8732, 0.5926], ["O", 0.4088, 0.8026, 0.3872], ["O", 0.1311, 0.4214, 0.5027], ["Tm", 0.5041, 0.472, 0.7795], ["Tm", 0.553, 0.9622, 0.3302], ["O", 0.5999, 0.1898, 0.5182], ["O", 0.0104, 0.7072, 0.6127], ["Tm", 0.942, 0.3091, 0.5588], ["Tm", 0.2887, 0.5211, 0.5714], ["Tm", 0.472, 0.8741, 0.4819], ["O", 0.6579, 0.8542, 0.4989], ["O", 0.1435, 0.5916, 0.3925], ["Tm", 0.0602, 0.4873, 0.3054], ["Tm", 0.8391, 0.6419, 0.4191], ["O", 0.03, 0.0625, 0.4971], ["Tm", 0.3653, 0.1444, 0.3585], ["O", 0.8661, 0.8383, 0.7523], ["Tm", 0.8591, 0.6532, 0.798], ["Tm", 0.8997, 0.7708, 0.6663], ["Tm", 0.6604, 0.7931, 0.7712], ["O", 0.5463, 0.6226, 0.3974], ["Tm", 0.5027, 0.3098, 0.5242], ["O", 0.6857, 0.1375, 0.2729], ["O", 0.531, 0.7766, 0.2751], ["Tm", 0.0106, 0.9513, 0.3448], ["Tm", 0.83, 0.0921, 0.6889], ["O", 0.2548, 0.8395, 0.4801], ["Tm", 0.4378, 0.7535, 0.6764], ["O", 0.1431, 0.7103, 0.2765], ["O", 0.4342, 0.3297, 0.3038], ["Tm", 0.6557, 0.3348, 0.8454], ["Tm", 0.5323, 0.4289, 0.3851], ["O", 0.783, 0.5334, 0.8864], ["Tm", 0.0801, 0.1009, 0.5885], ["O", 0.7446, 0.5789, 0.7027], ["Tm", 0.596, 0.1177, 0.6068], ["Tm", 0.108, 0.6063, 0.4893], ["O", 0.1828, 0.9847, 0.398], ["O", 0.6579, 0.4984, 0.4757], ["O", 0.3894, 0.2617, 0.4422], ["O", 0.6387, 0.389, 0.6086], ["O", 0.1826, 0.1079, 0.2884], ["O", 0.4342, 0.4458, 0.554], ["O", 0.4607, 0.3345, 0.8602], ["Tm", 0.942, 0.3019, 0.8148], ["Tm", 0.5595, 0.5294, 0.6402], ["O", 0.3803, 0.3541, 0.6922], ["O", 0.7427, 0.6901, 0.5853], ["Tm", 0.103, 0.2531, 0.4461], ["Tm", 0.8746, 0.1609, 0.3049], ["O", 0.9105, 0.965, 0.6362], ["Tm", 0.3378, 0.5921, 0.3951], ["O", 0.7772, 0.0132, 0.7867], ["Tm", 0.5902, 0.0321, 0.7836], ["O", 0.893, 0.2003, 0.4707], ["O", 0.4073, 0.0856, 0.6402], ["Tm", 0.7489, 0.3891, 0.6993], ["Tm", 0.2487, 0.3349, 0.2898], ["Tm", 0.57, 0.6356, 0.5029], ["O", 0.0264, 0.8578, 0.8425], ["O", 0.109, 0.2968, 0.6124], ["O", 0.0244, 0.7218, 0.7331], ["O", 0.8691, 0.323, 0.3523], ["O", 0.3782, 0.9847, 0.3204], ["O", 0.6503, 0.8994, 0.6828], ["O", 0.6319, 0.0364, 0.4224], ["O", 0.2074, 0.7436, 0.8446], ["O", 0.1983, 0.6517, 0.578], ["O", 0.1817, 0.9961, 0.5718], ["O", 0.8889, 0.4365, 0.5007], ["Tm", 0.1069, 0.9131, 0.4863], ["Tm", 0.1938, 0.3621, 0.7065], ["O", 0.3849, 0.6491, 0.4879], ["O", 0.0558, 0.3122, 0.2673], ["O", 0.8924, 0.4782, 0.2563], ["O", 0.0966, 0.4678, 0.8713], ["Tm", 0.9793, 0.0279, 0.7989], ["O", 0.6013, 0.2751, 0.3782], ["Tm", 0.0909, 0.602, 0.6707], ["O", 0.9735, 0.6998, 0.491], ["Tm", 0.2593, 0.597, 0.8052], ["O", 0.8735, 0.8286, 0.2741], ["O", 0.269, 0.5544, 0.6678], ["O", 0.6636, 0.6386, 0.8233], ["Tm", 0.2697, 0.8761, 0.6009], ["O", 0.291, 0.5492, 0.2904], ["O", 0.7156, 0.1899, 0.8455], ["O", 0.6895, 0.1682, 0.7035], ["Tm", 0.6889, 0.7527, 0.3252], ["O", 0.5243, 0.628, 0.7163], ["O", 0.9932, 0.1212, 0.3727], ["O", 0.2528, 0.3769, 0.3808], ["O", 0.2985, 0.4295, 0.8021], ["Tm", 0.8044, 0.9961, 0.4372], ["O", 0.7883, 0.1095, 0.5938], ["Tm", 0.3901, 0.175, 0.72], ["O", 0.0054, 0.7429, 0.3586], ["O", 0.9052, 0.4284, 0.6288], ["O", 0.8392, 0.4394, 0.7877], ["Tm", 0.9189, 0.6698, 0.2746], ["O", 0.5093, 0.6827, 0.5976], ["O", 0.0392, 0.1873, 0.8633], ["O", 0.7315, 0.5611, 0.331], ["Tm", 0.7113, 0.3263, 0.2963], ["Tm", 0.2026, 0.8763, 0.7769], ["Tm", 0.8357, 0.5482, 0.5649], ["O", 0.5741, 0.3284, 0.7562], ["H", 0.2128, 0.0819, 0.2529], ["H", 0.2094, 0.7454, 0.2448], ["H", 0.5502, 0.7976, 0.2329], ["H", 0.3668, 0.6332, 0.275], ["H", 0.0471, 0.8532, 0.8842], ["H", 0.2425, 0.7839, 0.8834], ["H", 0.0661, 0.5311, 0.8797], ["H", 0.7223, 0.5684, 0.8935]]}, "definitions": "The barrier for holes is the channel's valence edge less the insulator's, and that for electrons is the insulator's conduction edge less the channel's. By our own rule, the glass's valence edge passes over one filled level for every 20 anions, which in oxides usually puts it 0.2 to 0.7 eV under the highest, and with nitrogen can put it further. Its conduction edge passes over up to as many empty levels that are spread over fewer than ten atoms.", "run_times": ["r²SCAN and HSE06 on the channel in our DFT code, 2 runs (3 to 12 atoms): 10 to 58 s each on 16 vCPUs (AMD EPYC).", "melt, quench and vibrations of the glass with PET-MAD, 6 runs (100 atoms): 1,040 to 2,305 s each on 4 vCPUs (AMD EPYC, Intel Xeon).", "r²SCAN relaxation of the glass in our DFT code, 6 runs (100 atoms): 101 to 878 s each on 16 vCPUs (AMD EPYC, Intel Xeon).", "levels of the glass in our DFT code, once with HSE06 and twice with dielectric-dependent PBE0, 6 runs (100 atoms): 205 to 472 s each on 16 vCPUs (AMD EPYC, Intel Xeon).", "melt and quench of the film with PET-MAD, 16 runs (127 atoms): 1,389 to 2,762 s each on 4 vCPUs (AMD EPYC).", "relaxation of the sheet on the film with PET-MAD and D3, 16 runs (163 atoms): 242 to 741 s each on 4 vCPUs (AMD EPYC, Intel Xeon).", "r²SCAN+rVV10 relaxation of the stack in our DFT code, 16 runs (163 atoms): 78 to 341 s each on 16 vCPUs (AMD EPYC, Intel Xeon)."]}